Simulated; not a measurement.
{"formula": "Sr3Ti2VO9", "space_group": "C2/m", "property": "magnetic ordering temperature, exchange couplings and magnons", "method": {"name": "r²SCAN+U (U = 1.4 eV on Ti and 1 eV on V) fit to collinear orders' energies, with a classical Monte Carlo", "program": "The DFT code and UppASD 6.0.2", "known_error": "On oxides and fluorides with a U it was mostly too low, and came within a quarter of the measured ordering temperature for 7 of 9 in our first test but only 1 of 11 in a second, where it gave 0.1 to 2 times the measured one, and it was far too high for a ferromagnetic iodide."}, "notes": ["These values belong to the calculated collinear order, which may well not be the real one, and another order would have others.", "The couplings are from the energies of collinear orders, with the relaxed crystal held. 21 runs were made, in cells of up to 60 atoms. The k-meshes have 30 to 64 points.", "The model leaves out anisotropy, which can hold a collinear order against a small gain.", "The Curie–Weiss temperature is much rougher than an ordering temperature, and can have the wrong sign where couplings compete.", "A coupling's neighbours are the number of such pairs that an atom of its first site has, on average.", "With the same couplings, quantum spins S would have mean-field and Curie–Weiss temperatures (S + 1)/S times as large as these classical ones.", "With a U the couplings and magnons may still be too strong. Classical spins order too low, which can hide that in the temperature.", "The remaining notes are on the crystal's structure and ground state.", "r²SCAN+U can choose the wrong magnetic order, or give one to a crystal that really has none.", "A U can give moments to a compound with one d electron that really has none, as it does the metal SrVO₃, and VO₂, whose ions really pair.", "With a U, an order of the d orbitals can distort a crystal far more than it really does."], "caution": "Some of these results are doubtful; see the notes after them.", "structure": {"cell": {"a": 9.503, "b": 5.532, "c": 6.745, "beta": 90.78}, "sites": [["Sr", "2a", 0, 0, 0], ["Sr", "4i", 0.3334, 0, 0.334], ["Ti", "4i", 0.3347, 0, 0.8319], ["V", "2c", 0, 0, 0.5], ["O", "2b", 0, 0.5, 0], ["O", "4e", 0.25, 0.25, 0], ["O", "4i", 0.1558, 0, 0.6672], ["O", "8j", 0.089, 0.2518, 0.3361]], "relaxed_in": "r²SCAN+U (U = 1.4 eV on Ti and 1 eV on V)", "starting_structure": "a calculated one from the Alexandria database"}, "values": {"neel_temperature_K": null, "mean_field_temperature_K": null, "curie_weiss_temperature_K": -53, "model_keeps_the_order": false, "magnon_bandwidth_meV": null, "mean_spins_with_what_they_induce_μB": {"V": 1.0}, "chief_couplings": [{"pair": "V–V", "distance_Å": 5.5, "neighbours": 2, "spins": "opposed", "J_meV": 0.05}, {"pair": "V–V", "distance_Å": 5.53, "neighbours": 2, "spins": "opposed", "J_meV": -6.25}, {"pair": "V–V", "distance_Å": 8.65, "neighbours": 2, "spins": "opposed", "J_meV": -0.32}, {"pair": "V–V", "distance_Å": 8.75, "neighbours": 2, "spins": "parallel", "J_meV": -0.32}]}, "ground_state": {"method": "r²SCAN+U", "program": "dft", "energy_above_hull_meV_per_atom": 3, "magnetic_order": "antiferromagnetic"}, "notes_on_the_results": {"notes": ["They are fitted to E = −Σ J e·e over pairs of unit vectors, so a positive J favours parallel spins. There are 9 couplings, out to 8.8 Å, which take in those of longer bonds. Of the couplings, 5 are too small to tell from none, and taken as none. The fit misses the energies by 0.06 meV per spin, where those energies span 13 meV per spin.", "All of one atom's couplings add up to: V +12.4 meV. In such a sum each counts as positive where it favours this order. In the model, parallel spins lie 13 meV per spin above this order, with the structure held.", "Cooled in UppASD, the model ends in a spiral or canted state, 0.69 meV per spin below this order. That gain is 10.0% of the cooled state's energy. In that state the V–V pairs at 5.50 Å that are opposed in this order have a mean cosine of 0.00, and the V–V pairs at 8.75 Å that are parallel in this order have a mean cosine of −1.00.", "In a classical Monte Carlo (UppASD) the cooled state orders at 21 K, against 53 K in mean field. Since that state isn't the collinear order that was calculated, neither of its temperatures is given as a value.", "The remaining notes are on the crystal's structure and ground state.", "The crystal's relaxation began in space group P-3m1 with 15 atoms in the primitive cell, and didn't keep that symmetry."]}, "run_times": {"this_property": ["r²SCAN+U single point, 21 runs (spin-polarised): from 22 s (30 atoms, 64 k-points) to 96 s (60 atoms, 36 k-points) on 16 vCPUs (AMD EPYC), summing to 22 min.", "UppASD, classical Heisenberg Monte Carlo temperature scan with the model's ground state (2 spins and 8 couplings per cell, supercells of some thousands of spins): 33 s on 16 vCPUs (AMD EPYC).", "Together these used 6.1 vCPU-hours."]}}